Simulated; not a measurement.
{"formula": "Ca3Pd2Zn2As4", "space_group": "P-3m1", "property": "Bader charges", "method": {"name": "r²SCAN, with Bader's analysis of the density", "program": "our DFT code", "known_error": "In our tests on over 100 crystals, our DFT code's and VASP's mean charges of an element differed by 0.01 e in the median, and by about 0.3 e at most, in perchlorates, where our DFT code's match a calculation with all the electrons."}, "notes": ["Sites are numbered by element in the order of the structure's list, and are given only where an element's atoms differ by 0.05 e or more.", "A Bader charge is not an oxidation state: in a salt it's usually smaller, and in an alloy it also counts how the atoms share the space.", "Our own script averages the atoms' charges, and gives any maximum of the density on a bond between two like atoms of a non-metal or metalloid to those atoms.", "Electrons between the atoms, as in an electride, count as an atom's unless the density has a maximum there."], "values": {"mean_charges_e": {"Ca": 1.46, "Pd": -0.64, "Zn": 0.56, "As": -1.05}, "charges_of_unlike_sites_e": {"As1": -1.27, "As2": -0.83}, "mean_basin_volumes_Å3": {"Ca": 14.0, "Pd": 23.4, "Zn": 15.5, "As": 28.4}}, "structure": {"cell": {"a": 4.199, "c": 15.296}, "sites": [["Ca", "1a", 0, 0, 0], ["Ca", "2c", 0, 0, 0.2725], ["Pd", "2d", "1/3", "2/3", 0.1359], ["Zn", "2d", "1/3", "2/3", 0.56], ["As", "2d", "1/3", "2/3", 0.3912], ["As", "2d", "1/3", "2/3", 0.8619]], "relaxed_in": "r²SCAN", "starting_structure": "a calculated one, made by putting other elements into a structure from the Materials Project or the Crystallography Open Database and relaxing it with the learned potential PET-OMat"}, "ground_state": {"method": "r²SCAN", "program": "our DFT code", "energy_above_hull_meV_per_atom": 22, "magnetic_order": "none"}, "run_times": {"this_property": ["Our DFT code, r²SCAN single point with Bader charges (11 atoms, 576 k-points): 13 s on 16 vCPUs (Intel Xeon)."]}}